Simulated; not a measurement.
{"formula": "La2Ni5Ga4", "space_group": "Fmmm", "property": "relaxed structure and formation energy", "method": {"name": "r²SCAN", "program": "dft", "known_error": "On magnetic metals in our tests, it missed measured formation enthalpies by 0.08 eV per atom and volumes by 2% on average. Its competing phases and elements may have used any of our builds. Put on one zero, their energies agreed within 0.13 meV per atom in nine of ten, but about one magnetic run in fifty ended in another state."}, "notes": ["A learned potential took the relaxation's first steps, and DFT finished it. No distortion of lower symmetry was looked for, except any that an order of spins or orbitals brings, so the crystal may be unstable against one.", "The hull is built from a list of measured and predicted phases of these elements, in the same method. Most of those were relaxed by a learned potential and then loosely by DFT, which in a few left the potential's cell as it was.", "In our tests the cohesive energies of 22 transition metals missed by 0.4 eV per atom on average, and a compound carries its elements' errors in proportion.", "The states at the Fermi level are averaged over about 0.1 eV.", "A label such as Ni1 counts that element's sites, in the structure's order.", "The formation energy is relative to double hcp La, ferromagnetic fcc Ni and α-Ga.", "Our list of phases has no other structure of this formula, so none was compared."], "caution": "Some of these results are doubtful; see the notes after them.", "structure": {"cell": {"a": 5.416, "b": 9.463, "c": 14.42}, "sites": [["La", "8i", 0, 0, 0.363], ["Ni", "4a", 0, 0, 0], ["Ni", "8e", 0.25, 0.25, 0], ["Ni", "8f", 0.25, 0.25, 0.25], ["Ga", "16m", 0, 0.1619, 0.1267]], "relaxed_in": "r²SCAN", "before_relaxation": {"source": "a calculated one from the Alexandria database", "space_group": "Fmmm", "cell": {"a": 5.455, "b": 9.43, "c": 14.691}, "sites": [["La", "8i", 0, 0, 0.3634], ["Ni", "4a", 0, 0, 0], ["Ni", "8e", 0.25, 0.25, 0], ["Ni", "8f", 0.25, 0.25, 0.25], ["Ga", "16m", 0, 0.1605, 0.1272]]}}, "values": {"formation_energy_eV_per_atom": -0.501, "energy_above_hull_meV_per_atom": 39, "cohesive_energy_eV_per_atom": 4.36, "band_gap_eV": 0.0, "states_at_fermi_level_per_eV_per_atom": 0.64, "unenhanced_sommerfeld_coefficient_mJ_per_K2_per_mol_of_atoms": 1.5, "density_g_per_cm3": 7.64, "volume_Å3_per_atom": 16.8, "magnetic_order": "ferromagnetic", "kind_of_order_is_decided_in_this_method": false, "net_moment_μB_per_formula_unit": 0.52, "dimensions_of_bonding": 3, "is_polar": false, "nearest_neighbours_Å": {"Ni–Ga": 2.38, "La–Ga": 3.12}, "neighbours": {"La": "8 Ga (4 at 3.12, 2 at 3.20 and 2 at 3.74 Å), 10 Ni (4 at 3.18, 2 at 3.35 and 4 at 3.37 Å) and 1 La at 3.95 Å", "Ni1": "4 Ga at 2.38 Å, 4 Ni at 2.73 Å and 4 La at 3.35 Å [distorted icosahedron]", "Ni2": "4 Ga at 2.42 Å, 4 Ni (2 at 2.71 and 2 at 2.73 Å) and 4 La at 3.37 Å", "Ni3": "4 Ga at 2.39 Å, 2 Ni at 2.71 Å and 4 La at 3.18 Å", "Ga": "5 Ni (1 at 2.38, 2 at 2.39 and 2 at 2.42 Å), 3 Ga (1 at 3.06 and 2 at 3.18 Å) and 4 La (2 at 3.12, 1 at 3.20 and 1 at 3.74 Å) [1 more Ga at 3.65 Å]"}, "lowest_mixture_of_other_formulas": [{"formula": "LaNi2Ga3", "space_group": "Cmcm", "share_of_atoms": 0.409, "formation_energy_eV_per_atom": -0.612, "structure_is_by_analogy": true}, {"formula": "LaNi4Ga", "space_group": "Cmmm", "share_of_atoms": 0.409, "formation_energy_eV_per_atom": -0.408, "structure_is_by_analogy": true}, {"formula": "LaNiGa2", "space_group": "Cmmm", "share_of_atoms": 0.182, "formation_energy_eV_per_atom": -0.672, "structure_is_from": "the Materials Project"}], "energy_above_that_mixture_meV_per_atom": 39}, "notes_on_the_results": {"notes": ["Another state ties with parallel spins, which are shown by convention.", "The relaxed crystal is itself among the listed phases, one from Alexandria.", "The magnetic order is undecided, since the lowest states are too close to rank with confidence. DFT often gives a metal weak moments that the real one lacks, so this one's may not be real."]}, "run_times": {"relaxation_and_ground_state": ["The learned potential PET-OMat, first guess at the structure, which DFT may not use (11 atoms): 10 s on 4 vCPUs (AMD EPYC).", "r²SCAN single point, 4 runs (11 atoms): from 11 s (192 k-points, light settings) to 29 s (192 k-points, spin-polarised, light settings) on 4 vCPUs (AMD EPYC), summing to 81 s.", "r²SCAN single point, 9 runs (spin-polarised): from 13 s (11 atoms, 192 k-points, light settings) to 59 s (22 atoms, 240 k-points) on 16 vCPUs (AMD EPYC), summing to 5.0 min.", "r²SCAN relaxation (11 atoms, 245 k-points, spin-polarised, 5 steps): 22 s on 16 vCPUs (AMD EPYC).", "r²SCAN single point with band energies (11 atoms, 480 k-points, bands at 195 k-points, spin-polarised): 31 s on 16 vCPUs (Intel Xeon).", "Together these used 1.7 vCPU-hours."]}}